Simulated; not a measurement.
{"formula": "MgAu4Al2", "space_group": "P6_3/mmc", "property": "plasma frequency and Fermi velocity", "method": {"name": "r²SCAN", "program": "The DFT code and BoltzTraP2 26.3.1", "known_error": "In our tests on 28 metals, its plasma frequencies missed the measured ones by 13% in the median and were mostly too high, most of all in the magnets Fe and FeSn, at 1.7 and 2.6 times the measured."}, "notes": ["BoltzTraP2 interpolated the bands from 1232 irreducible k-points. The sums over the Fermi surface are at 300 K, without spin–orbit coupling. The plasma frequency is Drude's, unscreened. All electrons are taken to have one mean free path λ, which isn't calculated. Correlations that make electrons heavier are left out."], "values": {"plasma_frequency_eV": 6.42, "rms_fermi_velocity_1e5_m_per_s": 11.5, "resistivity_times_mean_free_path_1e-16_ohm_m2": 14.5, "lowest_plasma_frequency_eV": 5.68, "highest_plasma_frequency_eV": 6.76, "resistivity_times_mean_free_path_along_best_axis_1e-16_ohm_m2": 13.2, "resistivity_times_mean_free_path_along_worst_axis_1e-16_ohm_m2": 17.9}, "structure": {"cell": {"a": 4.516, "c": 13.409}, "sites": [["Mg", "2b", 0, 0, 0.25], ["Au", "2a", 0, 0, 0], ["Au", "2c", "1/3", "2/3", 0.25], ["Au", "4f", "1/3", "2/3", 0.6374], ["Al", "4f", "1/3", "2/3", 0.0591]], "relaxed_in": "r²SCAN", "starting_structure": "a calculated one from the Alexandria database"}, "ground_state": {"method": "r²SCAN", "program": "dft", "energy_above_hull_meV_per_atom": 42, "magnetic_order": "none"}, "notes_on_the_results": {"notes": ["The plasma frequency is 6.76 eV in the ab plane and 5.68 along c, with a root mean square of 6.42. On their own k-mesh, these sums have 0.20 states per eV and atom at the Fermi level.", "The resistivity times λ is 13.2 × 10⁻¹⁶ Ω m² in the ab plane and 17.9 along c, with a harmonic mean of 14.5."]}, "run_times": {"this_property": ["r²SCAN single point with band energies (14 atoms, 243 k-points, bands at 42 k-points): 15 s on 4 vCPUs (AMD EPYC).", "r²SCAN single point with band energies, 9 runs (14 atoms, 243 k-points): from 8 s (bands at 81 k-points) to 34 s (bands at 320 k-points) on 16 vCPUs (AMD EPYC), summing to 3.0 min.", "BoltzTraP2, band interpolation and Boltzmann transport, 5 runs (14 atoms, 9 bands): from 16 s (176 irreducible k-points) to 27 s (1,232 irreducible k-points) on 4 vCPUs (Intel Xeon), summing to 97 s.", "Together these used 55 vCPU-minutes."]}}